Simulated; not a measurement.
{"formula": "Li2GeO3", "space_group": "Cmc2_1", "property": "relaxed structure and ground state", "method": {"name": "PBEsol", "program": "dft", "in_general": "The crystal is relaxed with density functional theory in a plane-wave PAW code, using PBEsol, a GGA functional, with spin. DFT starts from a learned potential's guess (PET-MAD or PET-OMat) where that lies near the starting structure, and from the starting structure too where the guess goes far. A few collinear magnetic orders are tried wherever a moment survives, and the relaxation keeps the starting symmetry unless such an order lowers it. All this is at 0 K, for perfectly ordered crystals, without zero-point energy, spin–orbit coupling, a Hubbard U or long-range dispersion forces."}, "structure": {"cell": {"a": 9.609, "b": 5.463, "c": 4.854}, "sites": [["Li", "8b", 0.1753, 0.158, 0], ["Ge", "4a", 0, 0.3208, 0.4909], ["O", "4a", 0, 0.3636, 0.8645], ["O", "8b", 0.1537, 0.1812, 0.3977]], "relaxed_in": "PBEsol", "starting_structure": "a measured one from the Crystallography Open Database", "before_relaxation": {"space_group": "Cmc2_1", "cell": {"a": 9.634, "b": 5.481, "c": 4.843}, "sites": [["Li", "8b", 0.1758, 0.156, 0], ["Ge", "4a", 0, 0.3218, 0.4847], ["O", "4a", 0, 0.3685, 0.855], ["O", "8b", 0.1522, 0.1827, 0.3933]]}}, "values": {"volume_Å3_per_atom": 10.62, "density_g_per_cm3": 3.51, "formation_energy_eV_per_atom": -2.015, "band_gap_eV": 3.69, "least_direct_gap_eV": 3.78, "magnetic_order": "none"}, "measured": ["Measured at an unlisted temperature: a = 9.634 Å, b = 5.481 Å and c = 4.843 Å (Zeitschrift für Kristallographie 154, 77, 1981; COD 8103600). The relaxed volume is 0.4% smaller. In the measured cell, the relaxed fractional coordinates put every atom within 0.04 Å of its measured place."], "notes_on_the_results": {"notes": ["Relaxed Li₂GeO₃: space group Cmc2_1, 12 atoms in the primitive cell, 10.62 Å³ per atom, 3.51 g/cm³", "Neighbours: Li has 4 O (2 at 1.93, 1 at 1.95 and 1 at 2.13 Å) [LiO₄ tetrahedron, uneven bonds, angles 101 to 118°]. Ge has 4 O (2 at 1.72 and 2 at 1.83 Å) [GeO₄ tetrahedron, angles 102 to 118°]. O1 has 2 Ge at 1.83 Å (117° apart) and 2 Li at 2.13 Å. O2 has 1 Ge at 1.72 Å and 3 Li (2 at 1.93 and 1 at 1.95 Å). The shortest Li–Li distance is 2.98 Å, Li–Ge 3.05 Å and Ge–Ge 3.12 Å.", "Formation energy: −2.015 eV per atom, from bcc Li (space group Im-3m), Ge (space group Fd-3m) and O₂ molecules.", "Magnetism: no moments survive from a start with parallel spins.", "Band gap (PBEsol): 3.69 eV, indirect, from the zone-boundary point k = (0, 0, 0.5) to Γ. The least direct gap is 3.78 eV, at Γ. Here k is in the reciprocal axes of the conventional cell."]}, "run_times": {"this_calculation": ["PBEsol single point, 2 runs (12 atoms): 10 s (300 k-points) and 18 s (96 k-points, spin-polarised) on 4 vCPUs (Intel Xeon).", "PBEsol relaxation (12 atoms, 96 k-points, 8 steps): 65 s on 4 vCPUs (Intel Xeon).", "PBEsol single point with band energies, 3 runs (12 atoms, 96 k-points): from 12 s (bands at 10 k-points) to 30 s (bands at 101 k-points) on 4 vCPUs (Intel Xeon), summing to 55 s.", "Together these used 9.9 vCPU-minutes."]}}